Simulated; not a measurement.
{"conductor": "Mo2N (fcc metal with ordered N in half of its octahedral holes)", "space_group": "I4_1/amd (141)", "shape": "a free-standing (001) film", "atoms_in_the_bare_cut's_repeat": "Mo4N2", "nominal_thickness_nm_at_r²SCAN's_lattice": 0.4, "series": ["The (001) films of Mo2N (fcc metal with ordered N in half of its octahedral holes)"], "about": "The ballistic conductance counts the channels that are open along the current, with the atoms at rest. It's the most that this perfect periodic structure could pass, with ideal contacts, and isn't a resistivity: a real line conducts far less once it's longer than a mean free path, and roughness can scatter its surface's states most.", "method": "Plane-wave PAW DFT in VASP, in r²SCAN, PBEsol, RPBE and PBEsol+SOC, at 450 eV, with the datasets N and Mo_pv, about 15 Å of vacuum and no dipole correction. The structure is r²SCAN's, and in PBEsol and RPBE it's scaled evenly to that method's own bulk volume, without being relaxed again. PBEsol+SOC adds spin–orbit coupling to PBEsol's converged potential, without further self-consistency. The self-consistent run, which gives the work function, has a Gaussian smearing of 0.06 eV, and k-points that span 60 Å or more. In its fixed potential we took the bands and their slopes at 865 k-points in r²SCAN, on a mesh that is 3 times as fine near the Fermi level. Our own script then continued each level linearly across its cell of that mesh, found the chemical potential at 300 K, and averaged the number of open channels over the electrons' energies. The bulk's values are calculated likewise, along the same direction. The nominal thickness is that of a layer that holds the conductor's atoms at the bulk's mean volume for an atom. The excess energy is at 0 K, over as much of the bulk crystal as its atoms make. 1 fΩ m² is 10⁻¹⁵ Ω m², and one quantum is 77.5 µS.", "structure_found_by": "It's a flat cut through the crystal. It keeps r²SCAN's bulk lattice along its plane, in the shortest repeat. PBEsol relaxed all its atoms, both as cut and from a shaken start with no symmetry. The shaken one ended no lower, to within 4 meV, so r²SCAN then relaxed the other. Longer repeats and other packings weren't searched, so it needn't be the lowest form, and a real film might reconstruct or break up. r²SCAN's relaxation has 0.1 eV of smearing, and k-points that span 40 Å or more. With those it also tried a start with parallel moments and one with mixed signs. No moment of 0.1 μB stayed that lowers the cell by 3 meV, so the final runs start with no spin.", "tests": "Our sums gave free electrons' exact conductance within 1% in one, two and three dimensions, but they can miscount at a node or a small gap, usually upwards, unless the mesh there is very fine. Several metals' bulk conductances are within about 1% of those that a second code, our DFT code, gave by another method, and CoSi's and CuAl2's within 3%. A finer mesh moved most tested bulks' by at most about 1%. In seven films, of Cu, Ru, Mo, NiAl, MoP, CoSi and NbAs, a cutoff of 600 eV, 5 Å more vacuum, denser k-points or a finer mesh for the bands moved r²SCAN's conductance by at most 1.1%, its excess energy by 0.4% and its work function by 0.03 eV (0.7%). ", "lab_check": "The conductance hasn't been checked against measurements. The work functions missed our check, on 24 clean faces of ten elements, in films of 1.5 nm or more, against Derry, Kern and Worth's recommended values (as arXiv:1902.07811 quotes them). On average r²SCAN's were 0.28 eV (5.9%) off, PBEsol's 0.20 eV (4.2%) and RPBE's 0.41 eV (8.7%), mostly too low, where our mark was 5%. Their changes between faces were 38 to 43% off, against a mark of 35%, though about 89% had the right sign.", "results": {"r²SCAN": {"ballistic_conductance_along": {"[010]": {"in_quanta_of_2e2_over_h_per_nm_of_width": 4.73, "per_area_of_the_cross_section_per_fOhm_m2": 0.925, "the_bulk's_per_fOhm_m2": 0.922, "over_the_bulk's": 1.0, "quanta_with_the_chemical_potential_shifted_by_eV": {"-0.2": 3.43, "-0.1": 3.37, "+0.1": 5.0, "+0.2": 4.99}, "conductivity_over_the_bulk's_if_all_states_had_one_lifetime": 1.41}, "[100]": {"in_quanta_of_2e2_over_h_per_nm_of_width": 1.93, "per_area_of_the_cross_section_per_fOhm_m2": 0.377, "the_bulk's_per_fOhm_m2": 0.922, "over_the_bulk's": 0.409, "quanta_with_the_chemical_potential_shifted_by_eV": {"-0.2": 1.81, "-0.1": 1.29, "+0.1": 2.36, "+0.2": 2.48}, "conductivity_over_the_bulk's_if_all_states_had_one_lifetime": 0.253}}, "density_of_states_at_the_chemical_potential_per_eV_and_atom_of_the_conductor": 0.693, "the_bulk's_density_of_states": 0.662, "work_function_eV": 3.46, "excess_energy_eV_per_atom": 0.609, "excess_energy_per_nominal_surface_J_m2": 1.62}, "PBEsol": {"lengths_scaled_by": 0.9936, "ballistic_conductance_along": {"[010]": {"in_quanta_of_2e2_over_h_per_nm_of_width": 5.11, "per_area_of_the_cross_section_per_fOhm_m2": 1.01, "the_bulk's_per_fOhm_m2": 0.954, "over_the_bulk's": 1.05, "quanta_with_the_chemical_potential_shifted_by_eV": {"-0.2": 3.15, "-0.1": 3.49, "+0.1": 5.29, "+0.2": 5.21}, "conductivity_over_the_bulk's_if_all_states_had_one_lifetime": 1.42}, "[100]": {"in_quanta_of_2e2_over_h_per_nm_of_width": 1.97, "per_area_of_the_cross_section_per_fOhm_m2": 0.389, "the_bulk's_per_fOhm_m2": 0.954, "over_the_bulk's": 0.407, "quanta_with_the_chemical_potential_shifted_by_eV": {"-0.2": 1.66, "-0.1": 1.22, "+0.1": 2.57, "+0.2": 2.55}, "conductivity_over_the_bulk's_if_all_states_had_one_lifetime": 0.239}}, "density_of_states_at_the_chemical_potential_per_eV_and_atom_of_the_conductor": 0.715, "the_bulk's_density_of_states": 0.718, "work_function_eV": 3.68, "excess_energy_eV_per_atom": 0.658, "excess_energy_per_nominal_surface_J_m2": 1.77}, "RPBE": {"lengths_scaled_by": 1.0072, "ballistic_conductance_along": {"[010]": {"in_quanta_of_2e2_over_h_per_nm_of_width": 4.85, "per_area_of_the_cross_section_per_fOhm_m2": 0.942, "the_bulk's_per_fOhm_m2": 0.923, "over_the_bulk's": 1.02, "quanta_with_the_chemical_potential_shifted_by_eV": {"-0.2": 3.15, "-0.1": 3.3, "+0.1": 4.98, "+0.2": 5.07}, "conductivity_over_the_bulk's_if_all_states_had_one_lifetime": 1.41}, "[100]": {"in_quanta_of_2e2_over_h_per_nm_of_width": 1.9, "per_area_of_the_cross_section_per_fOhm_m2": 0.368, "the_bulk's_per_fOhm_m2": 0.923, "over_the_bulk's": 0.399, "quanta_with_the_chemical_potential_shifted_by_eV": {"-0.2": 1.73, "-0.1": 1.19, "+0.1": 2.36, "+0.2": 2.47}, "conductivity_over_the_bulk's_if_all_states_had_one_lifetime": 0.236}}, "density_of_states_at_the_chemical_potential_per_eV_and_atom_of_the_conductor": 0.755, "the_bulk's_density_of_states": 0.756, "work_function_eV": 3.41, "excess_energy_eV_per_atom": 0.476, "excess_energy_per_nominal_surface_J_m2": 1.25}, "PBEsol+SOC": {"lengths_scaled_by": 0.9936, "ballistic_conductance_along": {"[010]": {"in_quanta_of_2e2_over_h_per_nm_of_width": 5.11, "per_area_of_the_cross_section_per_fOhm_m2": 1.01, "the_bulk's_per_fOhm_m2": 0.941, "over_the_bulk's": 1.07, "quanta_with_the_chemical_potential_shifted_by_eV": {"-0.2": 3.17, "-0.1": 3.47, "+0.1": 5.31, "+0.2": 5.2}, "conductivity_over_the_bulk's_if_all_states_had_one_lifetime": 1.46}, "[100]": {"in_quanta_of_2e2_over_h_per_nm_of_width": 1.95, "per_area_of_the_cross_section_per_fOhm_m2": 0.383, "the_bulk's_per_fOhm_m2": 0.941, "over_the_bulk's": 0.407, "quanta_with_the_chemical_potential_shifted_by_eV": {"-0.2": 1.67, "-0.1": 1.2, "+0.1": 2.39, "+0.2": 2.34}, "conductivity_over_the_bulk's_if_all_states_had_one_lifetime": 0.242}}, "density_of_states_at_the_chemical_potential_per_eV_and_atom_of_the_conductor": 0.714, "the_bulk's_density_of_states": 0.723}}, "agreement_on_the_conductance_per_area": {"[010]": {"range_across_methods_as_percent_of_their_mean": 8, "it_is": "within 3% of the bulk's in at least one method"}, "[100]": {"range_across_methods_as_percent_of_their_mean": 5, "it_is": "below the bulk's in every method"}}, "inside_the_film": {"about": "In r²SCAN. The shares of the conductance along [010] weigh each state by its projections on the atoms' spheres, which favour d orbitals.", "layers": 6, "spacings_of_the_top_layers_in_the_bulk_and_here_A": [[0.11, -0.287], [0.11, 0.415], [1.762, 1.542]], "percent_of_the_conductance_by_layer_from_the_top": [["Mo", 34.6], ["N", 2.6], ["Mo", 12.9], ["Mo", 12.9], ["N", 2.6], ["Mo", 34.6]]}, "structure_in_r²SCAN": {"repeat_A": [[4.2553, 0.0, 0.0], [0.0, 4.2553, 0.0]], "currents'_directions": {"[010]": [1.0, 0.0, 0.0], "[100]": [0.0, -1.0, 0.0]}, "atoms_A": [["Mo", 2.128, 0.0, 7.7], ["N", 0.0, 0.0, 7.414], ["Mo", 0.0, 2.128, 7.829], ["Mo", 2.128, 2.128, 9.371], ["N", 2.128, 0.0, 9.786], ["Mo", 0.0, 0.0, 9.5]]}, "run_times": ["r²SCAN relaxation of a bulk crystal, in VASP, 2 runs (6 atoms): 100 to 253 s each on 16 vCPUs (AMD EPYC).", "r²SCAN bands of a bulk crystal, in VASP (6 atoms): 854 s on 32 vCPUs (AMD EPYC).", "PBEsol relaxation of a bulk crystal, in VASP, 2 runs (6 atoms): 68 to 248 s each on 16 vCPUs (AMD EPYC).", "PBEsol bands of a bulk crystal, in VASP (6 atoms): 453 s on 32 vCPUs (AMD EPYC).", "RPBE relaxation of a bulk crystal, in VASP, 2 runs (6 atoms): 70 to 256 s each on 16 vCPUs (AMD EPYC).", "RPBE bands of a bulk crystal, in VASP (6 atoms): 467 s on 32 vCPUs (AMD EPYC).", "PBEsol bands with spin–orbit coupling of a bulk crystal, in VASP (6 atoms): 1,297 s on 32 vCPUs (AMD EPYC).", "PBEsol relaxation of a film, in VASP, 2 runs (6 atoms): 75 to 216 s each on 16 vCPUs (AMD EPYC).", "r²SCAN relaxation of a film, in VASP (6 atoms): 365 s on 16 vCPUs (AMD EPYC).", "r²SCAN single point of a film, in VASP, 2 runs (6 atoms): 230 to 283 s each on 16 vCPUs (Intel Xeon).", "r²SCAN bands of a film, in VASP (6 atoms): 2,151 s on 16 vCPUs (AMD EPYC).", "r²SCAN single point of a bulk crystal, in VASP (6 atoms): 314 s on 16 vCPUs (AMD EPYC).", "PBEsol bands of a film, in VASP (6 atoms): 1,693 s on 16 vCPUs (AMD EPYC).", "PBEsol single point of a bulk crystal, in VASP (6 atoms): 97 s on 16 vCPUs (AMD EPYC).", "RPBE bands of a film, in VASP (6 atoms): 748 s on 16 vCPUs (AMD EPYC).", "RPBE single point of a bulk crystal, in VASP (6 atoms): 91 s on 16 vCPUs (AMD EPYC).", "PBEsol bands with spin–orbit coupling of a film, in VASP (6 atoms): 7,853 s on 16 vCPUs (Intel Xeon)."]}